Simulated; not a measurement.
{"series": "ZrO2 with 2n Al on cation sites and n anion vacancies, in a cell of 32 formula units, stress-free", "what_changes": "the number n", "about": "These values are gathered from the members' own records, and the series may have further members that aren't given here. A pair of members is compared in the methods that have both. The methods disagree on it if two put it in opposite orders, each by more than any stated margin, and it's otherwise too close to tell if one is within that margin. Signs are counted likewise. A percentage is null where the mean size is within the margin. Agreement between methods doesn't show that they're right.", "quantities": [{"quantity": "the monoclinic (P2₁/c) phase's energy over the polar phase's, in meV per formula unit"}, {"quantity": "the tetragonal (P4₂/nmc) phase's energy over the polar phase's, in meV per formula unit"}, {"quantity": "the polar phase's gap, in eV", "methods_and_checks": ["DFT, from structures that the learned potential PET-MAD proposed. Each semilocal functional has its own relaxations, and any other method is a single point on those of r²SCAN+rVV10. The gap counts a defect's level. The nearest checks against measurements follow. The HSE06 gap, against a film of Hf0.5Zr0.5O2: 6% too high on 1 value (mark 10%). This met our marks."], "agreement": {"margin": 0.03, "all methods": {"on_each_pair's_order": {"agree": 5, "disagree": 0, "too_close_to_tell": 1}}, "r²SCAN against r²SCAN+rVV10": {"on_each_pair's_order": {"agree": 5, "disagree": 0, "too_close_to_tell": 1}, "mean_difference": 0.02, "mean_absolute_difference_as_percent_of_the_mean_size": 0.5}, "PBEsol against r²SCAN+rVV10": {"on_each_pair's_order": {"agree": 5, "disagree": 0, "too_close_to_tell": 1}, "mean_difference": -0.473, "mean_absolute_difference_as_percent_of_the_mean_size": 11.3}, "LDA against r²SCAN+rVV10": {"on_each_pair's_order": {"agree": 5, "disagree": 0, "too_close_to_tell": 1}, "mean_difference": -0.47, "mean_absolute_difference_as_percent_of_the_mean_size": 11.3}, "HSE06 against r²SCAN+rVV10": {"on_each_pair's_order": {"agree": 5, "disagree": 0, "too_close_to_tell": 1}, "mean_difference": 1.12, "mean_absolute_difference_as_percent_of_the_mean_size": 26.9}}}, {"quantity": "the barrier to uniform reversal across the cation planes, in meV per formula unit"}, {"quantity": "the barrier on the lowest free path found, in meV per formula unit"}, {"quantity": "the polarisation that reverses across the cation planes, in μC/cm²", "methods_and_checks": ["DFT, from structures that the learned potential PET-MAD proposed. Each semilocal functional has its own relaxations, and any other method is a single point on those of r²SCAN+rVV10. The nearest checks against measurements follow, for r²SCAN+rVV10. The polarisation by the tetragonal route, against spontaneous ones inferred from Y-doped HfO2 films: 12% off on 3 values (mark 20%). This met our marks. That polarisation, against √3 times the remanent one of (111) HfO2 films with Ce, Y or Zr: 2.1 times as large on 5 values (mark 20%); the changes are 46% off; 2 of 2 go the right way. This missed our marks. A remanent value counts only the part of a film that is polar and switches."]}]}